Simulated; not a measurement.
{"formula": "C24H28Co2", "space_group": "P-1", "property": "effective masses", "method": {"name": "r²SCAN+rVV10 without spin–orbit coupling or phonons, as the bare bands' conductivity masses, averaged over each edge's carriers at 300 K", "program": "The DFT code and BoltzTraP2 26.3.1"}, "notes": ["A carrier's mass is the harmonic mean over directions.", "The distance to the next band is the least at one k-point, among the states within 0.1 eV of the edge.", "The moments are held in their order, which a real crystal may have lost at 300 K. Another order, even of nearly the same energy, can halve or double a heavy mass.", "Values are capped at 50 mₑ. A heavier mass is only rough, and the interpolation's noise can make it far too light.", "Coordinates of k are in the reciprocal axes of the conventional cell.", "The remaining notes are on the crystal's structure and ground state.", "Without a U, the gap in r²SCAN+rVV10 of a compound with moments on an open d shell can be several times too narrow.", "r²SCAN+rVV10 can choose the wrong magnetic order, or give one to a crystal that really has none."], "caution": "Some of these results are doubtful; see the notes after them.", "structure": {"cell": {"a": 7.834, "b": 8.002, "c": 9.041, "alpha": 68.48, "beta": 83.83, "gamma": 62.23}, "sites": [["Co", "2i", 0.1112, 0.106, 0.2807], ["C", "2i", 0.0049, 0.903, 0.3481], ["C", "2i", 0.0507, 0.8995, 0.4999], ["C", "2i", 0.0691, 0.7217, 0.304], ["C", "2i", 0.1399, 0.8937, 0.7392], ["C", "2i", 0.1621, 0.7677, 0.6509], ["C", "2i", 0.1944, 0.3248, 0.1461], ["C", "2i", 0.2472, 0.1849, 0.0678], ["C", "2i", 0.2521, 0.8273, 0.891], ["C", "2i", 0.3041, 0.5495, 0.6941], ["C", "2i", 0.2916, 0.2166, 0.3035], ["C", "2i", 0.3672, 0.989, 0.1791], ["C", "2i", 0.4005, 0.0091, 0.3232], ["H", "2i", 0.0151, 0.36, 0.6399], ["H", "2i", 0.0523, 0.7628, 0.1755], ["H", "2i", 0.1, 0.4856, 0.0957], ["H", "2i", 0.1694, 0.9206, 0.9614], ["H", "2i", 0.2009, 0.2186, 0.9476], ["H", "2i", 0.2212, 0.6159, 0.3428], ["H", "2i", 0.2494, 0.4681, 0.655], ["H", "2i", 0.2899, 0.67, 0.9646], ["H", "2i", 0.2786, 0.2825, 0.3916], ["H", "2i", 0.3389, 0.4745, 0.8228], ["H", "2i", 0.3869, 0.839, 0.8675], ["H", "2i", 0.4397, 0.5322, 0.6378], ["H", "2i", 0.4269, 0.8494, 0.1568], ["H", "2i", 0.485, 0.8874, 0.4298]], "relaxed_in": "r²SCAN+rVV10", "starting_structure": "a measured one from the Crystallography Open Database"}, "values": {"electron_mass_mₑ": 10, "electron_masses_by_direction_mₑ": {"at 15° from [10−1]": 6.3, "at 14° from b": 8.8, "at 16° from [1−11]": 48}, "electron_density_of_states_mass_mₑ": 12, "effective_density_of_conduction_states_at_300_K_per_cm3": 9.9e+20, "conduction_bottom_at": "near k = (0.26, 0.04, 0.37)", "distance_to_the_next_conduction_band_of_its_spin_eV": 0.46, "hole_mass_mₑ": 22, "hole_masses_by_direction_mₑ": {"at 11° from [10−1]": 8.8, "at 26° from [1−10]": "over 50", "at 5° from [111]": "over 50"}, "hole_density_of_states_mass_mₑ": 13, "effective_density_of_valence_states_at_300_K_per_cm3": 1.2e+21, "valence_top_at": "zone-boundary point k = (0.5, 0, 0)", "distance_to_the_next_valence_band_of_its_spin_eV": 1.09}, "ground_state": {"method": "r²SCAN+rVV10", "program": "dft", "energy_above_hull_meV_per_atom": 156, "magnetic_order": "antiferromagnetic"}, "notes_on_the_results": {"notes": ["Holes, whose edge lies at the zone-boundary point k = (0.5, 0, 0): 8.80 mₑ at 11° from [10−1], 53 at 26° from [1−10] and 160 at 5° from [111], with a harmonic mean of 21.6. Their density-of-states mass, with all bands and valleys, is 12.9 mₑ. At the edge's own wavevector, the next band of its spin lies 1.15 eV lower. Among the states within 0.1 eV of the edge, that vertical distance falls to about 1.09 eV.", "The gap of these bands, 1.22 eV, is well under HSE06's, 2.60, but HSE06 can overstate the gaps of such compounds, so either may be the nearer.", "The remaining notes are on the crystal's structure and ground state.", "Its volume ends 5% smaller than in the measured structure from which it began. The calculation leaves out thermal and zero-point expansion."], "on_the_method": {"known_error": "We have no test on magnets or on crystals of molecules or on bands as narrow as its electrons' and holes', whose masses depend strongly on the functional, and whose real carriers often hop as small polarons."}}, "run_times": {"this_property": ["r²SCAN+rVV10 single point with band energies, 5 runs (54 atoms, 100 k-points, spin-polarised): from 63 s (bands at 1 k-point) to 3.6 min (bands at 320 k-points) on 16 vCPUs (AMD EPYC), summing to 11 min.", "BoltzTraP2, band interpolation and Boltzmann transport (54 atoms, 4 bands, 317 irreducible k-points): 3 s on 4 vCPUs (Intel Xeon).", "Together these used 3.0 vCPU-hours."]}}